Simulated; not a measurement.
{"material": "amorphous SiO₂/largely crystalline HfO₂ with an oxide layer of 75% Mg and 25% V", "family": "dipole layers between amorphous silica and largely crystalline hafnia", "design": {"dopant": "V", "codopant": "Mg", "share": 75}, "added_cations_1e14_per_cm2": {"Mg": 5.44, "V": 1.81}, "method": "Learned potentials made this structure. NEP89 quenched the two films, and PET-MAD relaxed them, and then, with every mass set to 25 u, melted the middle of the stack at 5000 K, held it at 3200 K for 4.5 ps, cooled it to 1400 K in 9 ps and then to 100 K, and relaxed it. r²SCAN at 500 eV (PAW, Γ point, dipole correction) then relaxed it for up to 12 steps, towards 0.12 eV/Å. Atoms tagged 0 stayed where the potentials put them, and those tagged 2 moved as one body. The undoped stacks' and crystalline oxides' values were calculated beforehand in the DFT code, with the same PAW files. A threshold shift is the vacuum step of a blank, which is the same stack with a layer of HfO₂, less this stack's.", "check_against_measurements": "This method missed its check: for six elements, differences between mean shifts were 0.32 V off, where 0.25 was allowed and predicting no change gives 0.44. That supports a large change's direction, and not its size. The other quantities are unchecked. No measured shift was compared for V.", "limits": "There is no silicon channel, gate metal or fixed charge, and the layer was put at the interface by hand. The potentials have no explicit long-range electrostatics. PET-MAD's energies favour large dipoles more than r²SCAN's do, so it probably exaggerates differences between layers. The slab's free faces can set its gap. The melt's height is fixed by an assumed volume for each oxide, which the added thickness mostly repeats.", "note": "This is one small glass. Its step scatters from glass to glass by 0.6 to 1.2 V, depending on the layer, so only the mean of many is a prediction. A state's shares are as the DFT code divides it among the atoms, and another division would give other shares.", "zero_of_the_shifts": "The blank only adds HfO₂ to HfO₂, which should shift nothing, yet its vacuum step lies 0.26 ± 0.05 V from that of the stack with no layer, for an unknown cause. So the zero of these shifts is unsure by about that much, and those from the blank were mostly more negative than the measured ones.", "threshold_shift_of_all_cells_V": {"mean": -0.298, "standard_error": 0.081, "cells": 127, "mean_from_the_stack_with_no_layer": -0.029}, "r2SCAN": {"vacuum_step_hafnia_less_silica_eV": -0.868, "slab_gap_eV": 2.659, "highest_filled_state_shares": {"Si": 0.05, "O": 0.94, "Hf": 0.0, "Mg": 0.01, "V": 0.0}, "lowest_empty_state_shares": {"Si": 0.02, "O": 0.28, "Hf": 0.01, "Mg": 0.01, "V": 0.69}, "threshold_shift_V": -0.38, "largest_force_left_eV_per_angstrom": 0.095, "dopants": {"Mg": {"effective_coordination_number": 4.14, "oxygen_bond_angstrom": 2.025, "share_of_its_oxygens_on_Si": 0.61, "share_of_its_oxygens_on_Hf": 0.48}, "V": {"effective_coordination_number": 3.37, "oxygen_bond_angstrom": 1.694, "share_of_its_oxygens_on_Si": 0.5, "share_of_its_oxygens_on_Hf": 0.25}}, "Si_O_Si_bridges": 40, "oxygens_on_one_Si": 16, "O_O_bonds": 0}, "structure_from_the_learned_potentials": {"cell_angstrom": [10.5, 10.5, 28.0], "elements": "Si O O O O O O Si O Si O O Si O Si Si O O O O O O O Si O Si Si Si O Si O O Si O Si O O O Si Si O O O O O O Si Si O O O O O O Si Si O O O O O Si Si O O O O Si O Si O Si Hf O O Hf O O Hf Hf Hf O O Hf O O Hf O O O O O O Hf Hf O O Hf O O O O O O O O Hf O O Hf O O Hf Hf O O Hf O O O O O O Hf O Hf O O O Hf O O O Hf Hf Hf Hf O O O O O Hf Hf O O O O O Mg O O Mg Mg O O O V Mg O Mg V Mg", "tags": "1110101010101110100110010101011000111110100101100001110011010011010000012111122211122211212122121112111211122212212212112221211112122121212122221111111111111111111", "positions_angstrom": [[4.905, 5.839, 14.065], [2.744, 9.641, 11.303], [9.574, 2.87, 14.164], [4.388, 4.452, 5.889], [3.308, 4.403, 11.369], [7.135, 4.186, 5.822], [0.25, 3.837, 11.917], [8.097, 5.47, 6.197], [7.496, 1.544, 11.989], [2.338, 1.19, 5.633], [6.526, 1.634, 9.598], [5.652, 2.505, 7.266], [5.778, 6.296, 8.846], [7.242, 6.413, 9.703], [0.732, 5.97, 15.835], [0.326, 8.301, 8.258], [8.174, 9.577, 11.82], [5.387, 7.601, 7.867], [7.51, 8.94, 6.8], [5.518, 10.113, 11.505], [2.412, 6.996, 11.245], [2.685, 3.723, 7.601], [7.8, 0.941, 7.391], [10.324, 3.687, 10.305], [9.202, 10.196, 5.245], [7.376, 2.564, 10.685], [0.176, 9.542, 5.576], [0.307, 3.749, 13.542], [9.549, 5.746, 5.496], [3.959, 10.451, 12.013], [1.544, 2.822, 14.114], [5.148, 8.707, 5.605], [6.307, 1.23, 8.038], [0.181, 9.492, 7.19], [1.712, 8.428, 10.946], [4.732, 6.348, 12.453], [9.415, 7.735, 9.017], [4.621, 6.253, 9.947], [8.829, 6.193, 9.09], [5.132, 10.328, 5.861], [6.476, 8.431, 14.326], [1.743, 5.409, 5.661], [5.978, 4.854, 8.103], [9.368, 8.552, 13.924], [0.517, 6.892, 7.468], [3.422, 1.898, 9.316], [3.666, 5.94, 11.257], [0.481, 6.482, 5.894], [0.49, 7.967, 5.108], [2.345, 2.781, 5.176], [3.814, 0.568, 5.316], [0.225, 8.51, 11.655], [1.434, 8.624, 9.355], [9.837, 5.243, 9.952], [2.765, 4.144, 6.031], [6.256, 7.944, 6.536], [8.899, 2.862, 10.246], [6.594, 5.824, 13.907], [8.501, 5.274, 7.773], [6.444, 3.811, 11.084], [6.557, 0.323, 5.198], [7.849, 10.387, 6.129], [6.915, 0.01, 12.234], [8.321, 7.028, 12.303], [1.267, 0.123, 5.004], [0.896, 2.939, 9.322], [5.297, 0.058, 7.487], [2.272, 2.344, 8.346], [1.971, 1.234, 7.217], [5.749, 4.013, 6.712], [7.004, 6.656, 5.917], [9.238, 8.411, 12.325], [9.993, 2.135, 22.561], [7.176, 1.984, 17.288], [7.083, 3.789, 19.356], [0.572, 5.659, 18.89], [9.928, 0.424, 18.947], [3.595, 3.884, 22.988], [2.152, 7.383, 21.466], [4.743, 5.632, 22.554], [3.301, 3.833, 17.735], [3.98, 9.736, 13.515], [4.395, 1.42, 14.819], [9.991, 5.635, 22.57], [5.993, 5.633, 20.969], [6.035, 0.382, 22.935], [0.457, 2.239, 18.89], [1.95, 3.936, 19.282], [8.843, 7.386, 22.996], [2.358, 8.971, 17.551], [8.846, 0.391, 22.996], [1.919, 0.459, 19.188], [8.844, 3.883, 22.991], [4.742, 9.13, 22.56], [0.73, 9.022, 18.825], [0.742, 9.128, 20.984], [9.722, 2.328, 17.205], [0.41, 1.782, 15.629], [1.894, 7.242, 19.303], [0.786, 3.886, 22.934], [4.757, 7.639, 18.274], [1.764, 2.297, 17.216], [9.922, 3.997, 19.088], [3.27, 9.131, 21.172], [7.106, 7.385, 19.355], [4.418, 5.442, 17.317], [3.369, 7.209, 16.823], [8.522, 2.136, 21.172], [0.786, 0.385, 22.934], [7.408, 7.385, 21.462], [8.288, 7.086, 15.672], [3.594, 7.383, 22.987], [9.994, 9.134, 22.571], [5.873, 5.567, 18.811], [8.521, 9.137, 21.185], [3.267, 5.633, 21.171], [8.506, 0.408, 17.522], [0.749, 2.134, 20.979], [4.271, 6.941, 15.082], [7.324, 9.169, 17.419], [0.741, 5.638, 20.982], [3.273, 2.132, 21.178], [6.036, 3.89, 22.934], [5.818, 2.073, 18.813], [3.595, 0.381, 22.99], [5.898, 9.166, 18.876], [7.177, 0.419, 19.339], [1.506, 0.172, 15.751], [9.26, 0.513, 15.485], [7.409, 0.386, 21.468], [1.33, 7.432, 15.562], [8.52, 5.636, 21.181], [6.034, 7.379, 22.93], [8.457, 7.371, 17.708], [7.406, 3.886, 21.462], [3.026, 0.431, 17.414], [4.742, 2.133, 22.567], [9.897, 8.984, 17.251], [5.996, 2.139, 20.984], [7.415, 5.568, 17.563], [0.785, 7.385, 22.944], [5.996, 9.129, 20.977], [2.157, 3.883, 21.462], [2.158, 0.382, 21.463], [3.849, 1.55, 12.111], [4.517, 9.759, 16.242], [0.416, 5.134, 14.452], [4.652, 3.832, 19.193], [10.063, 5.896, 16.987], [8.162, 1.559, 14.202], [1.94, 5.407, 16.899], [4.293, 2.152, 17.334], [3.47, 2.842, 13.598], [6.767, 5.726, 11.772], [9.872, 7.318, 19.164], [4.313, 4.394, 14.28], [4.625, 0.211, 18.802], [7.655, 7.351, 14.188], [8.357, 3.786, 17.838], [6.657, 0.298, 13.859], [0.168, 9.11, 15.422], [4.984, 10.41, 14.748], [4.292, 2.891, 10.668]]}, "structure_after_r2SCAN": {"cell_angstrom": [10.5, 10.5, 28.0], "elements": "Si O O O O O O Si O Si O O Si O Si Si O O O O O O O Si O Si Si Si O Si O O Si O Si O O O Si Si O O O O O O Si Si O O O O O O Si Si O O O O O Si Si O O O O Si O Si O Si Hf O O Hf O O Hf Hf Hf O O Hf O O Hf O O O O O O Hf Hf O O Hf O O O O O O O O Hf O O Hf O O Hf Hf O O Hf O O O O O O Hf O Hf O O O Hf O O O Hf Hf Hf Hf O O O O O Hf Hf O O O O O Mg O O Mg Mg O O O V Mg O Mg V Mg", "tags": "1110101010101110100110010101011000111110100101100001110011010011010000012111122211122211212122121112111211122212212212112221211112122121212122221111111111111111111", "positions_angstrom": [[5.176, 5.521, 13.945], [3.098, 9.422, 11.097], [9.78, 2.342, 14.217], [4.388, 4.452, 5.889], [3.427, 4.228, 11.306], [7.135, 4.186, 5.822], [0.184, 3.474, 11.845], [8.097, 5.47, 6.197], [7.646, 1.453, 11.817], [2.338, 1.19, 5.633], [6.44, 1.627, 9.586], [5.652, 2.505, 7.266], [5.804, 6.296, 8.832], [7.274, 6.408, 9.669], [1.117, 5.275, 15.7], [0.326, 8.301, 8.258], [8.558, 9.536, 11.888], [5.387, 7.601, 7.867], [7.51, 8.94, 6.8], [5.912, 9.895, 11.378], [2.507, 6.828, 11.179], [2.685, 3.723, 7.601], [7.8, 0.941, 7.391], [10.299, 3.567, 10.227], [9.202, 10.196, 5.245], [7.421, 2.503, 10.609], [0.176, 9.542, 5.576], [0.429, 3.194, 13.432], [9.549, 5.746, 5.496], [4.329, 10.201, 11.823], [1.73, 2.242, 13.812], [5.148, 8.707, 5.605], [6.307, 1.23, 8.038], [0.181, 9.492, 7.19], [1.94, 8.303, 10.819], [4.839, 6.16, 12.422], [9.456, 7.713, 9.058], [4.677, 6.198, 9.939], [8.868, 6.159, 9.102], [5.132, 10.328, 5.861], [7.02, 8.156, 14.376], [1.743, 5.409, 5.661], [5.978, 4.854, 8.103], [9.771, 8.083, 13.807], [0.517, 6.892, 7.468], [3.431, 1.868, 9.28], [3.76, 5.774, 11.236], [0.481, 6.482, 5.894], [0.49, 7.967, 5.108], [2.345, 2.781, 5.176], [3.814, 0.568, 5.316], [0.492, 8.465, 11.568], [1.548, 8.542, 9.255], [9.853, 5.165, 9.956], [2.765, 4.144, 6.031], [6.256, 7.944, 6.536], [8.876, 2.798, 9.993], [6.845, 5.584, 13.688], [8.501, 5.274, 7.773], [6.526, 3.766, 11.018], [6.557, 0.323, 5.198], [7.849, 10.387, 6.129], [7.244, -0.069, 12.17], [8.522, 6.927, 12.091], [1.267, 0.123, 5.004], [0.894, 2.881, 9.245], [5.297, 0.058, 7.487], [2.272, 2.344, 8.346], [1.971, 1.234, 7.217], [5.749, 4.013, 6.712], [7.004, 6.656, 5.917], [9.518, 8.25, 12.23], [10.559, 1.412, 22.324], [7.638, 1.188, 16.843], [7.648, 3.04, 19.072], [1.079, 4.93, 18.685], [10.498, -0.321, 18.768], [4.161, 3.16, 22.75], [2.718, 6.659, 21.229], [5.309, 4.909, 22.316], [3.808, 3.145, 17.538], [4.358, 9.421, 13.296], [4.458, 1.109, 14.686], [10.557, 4.911, 22.332], [6.559, 4.91, 20.732], [6.601, -0.341, 22.698], [0.988, 1.529, 18.691], [2.482, 3.207, 19.078], [9.409, 6.662, 22.759], [2.871, 8.364, 17.37], [9.412, -0.332, 22.758], [2.465, -0.185, 18.99], [9.41, 3.16, 22.754], [5.307, 8.406, 22.322], [1.23, 8.34, 18.606], [1.308, 8.404, 20.747], [10.194, 1.633, 17.073], [0.836, 1.126, 15.419], [2.477, 6.483, 18.973], [1.352, 3.162, 22.697], [5.235, 6.954, 18.148], [2.251, 1.64, 16.972], [10.455, 3.286, 18.953], [3.836, 8.408, 20.935], [7.634, 6.658, 19.13], [4.854, 4.783, 17.156], [3.706, 6.529, 16.825], [9.088, 1.412, 20.935], [1.352, -0.339, 22.697], [7.974, 6.661, 21.225], [8.798, 6.461, 15.445], [4.16, 6.659, 22.749], [10.559, 8.41, 22.334], [6.357, 4.883, 18.588], [9.087, 8.413, 20.948], [3.833, 4.91, 20.933], [9.053, -0.391, 17.364], [1.315, 1.41, 20.741], [4.625, 6.534, 15.08], [7.817, 8.434, 17.229], [1.307, 4.914, 20.745], [3.839, 1.408, 20.94], [6.601, 3.166, 22.697], [6.373, 1.383, 18.548], [4.161, -0.343, 22.753], [6.39, 8.469, 18.665], [7.738, -0.247, 19.082], [1.935, -0.479, 15.547], [9.72, -0.139, 15.365], [7.975, -0.338, 21.23], [1.687, 6.759, 15.537], [9.086, 4.912, 20.944], [6.6, 6.656, 22.693], [8.94, 6.652, 17.485], [7.972, 3.162, 21.225], [3.51, -0.178, 17.192], [5.307, 1.409, 22.329], [10.362, 8.32, 17.065], [6.561, 1.416, 20.746], [7.851, 4.877, 17.302], [1.351, 6.662, 22.707], [6.562, 8.405, 20.74], [2.723, 3.159, 21.224], [2.724, -0.342, 21.226], [4.199, 1.297, 11.942], [5.005, 9.389, 15.993], [0.746, 4.568, 14.289], [5.201, 3.134, 18.978], [10.444, 5.075, 16.834], [8.296, 1.179, 14.888], [2.341, 4.662, 16.714], [4.82, 1.491, 17.16], [3.678, 2.549, 13.401], [6.896, 5.654, 11.636], [10.421, 6.619, 18.923], [4.62, 4.046, 14.105], [5.168, -0.468, 18.576], [8.056, 6.99, 14.056], [8.965, 3.203, 17.618], [6.923, 0.153, 13.797], [0.629, 8.474, 15.236], [5.26, 10.192, 14.55], [4.483, 2.76, 10.555]]}, "run_times": ["melt and quench of 2 cells with the learned potential PET-MAD, 64 runs (163 atoms): 3,228 to 6,364 s each on 4 vCPUs (AMD EPYC, Intel Xeon).", "r²SCAN relaxation, 128 runs (163 atoms): 107 to 753 s each on 16 vCPUs (AMD EPYC, Intel Xeon).", "HSE06 single point, 4 runs (163 atoms): 547 to 902 s each on 16 vCPUs (AMD EPYC, Intel Xeon)."]}